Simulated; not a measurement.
{"formula": "BiCuMo2O8", "space_group": "P1", "property": "electric field gradients and quadrupole couplings", "method": {"name": "r²SCAN", "program": "dft", "known_error": "In our tests on 74 crystals, 83 quadrupole couplings of various elements lay typically 10% from the measured ones, and within 25% four times in five, though small ones can be far off."}, "notes": ["The gradients are for atoms at rest. Vzz is the tensor's principal value of largest size. A coupling is the size of eQVzz/h, for the isotope's tabulated quadrupole moment Q (Stone, IAEA, INDC(NDS)-0833, 2021, and for Bi arXiv:2503.19488). A site's number counts its element's sites in the structure's order. The gradients are calculated with harder PAW data than usual, which can change the gradients at elements other than Bi by about a tenth.", "Spin–orbit coupling is left out, which can move the gradients at and beside Bi. In our tests it moved some heavy elements' by next to nothing, and Bi's in Bi₂Se₃ by over half.", "The remaining notes are on the crystal's structure and ground state.", "r²SCAN binds monovalent Cu in oxides too weakly against divalent Cu and the metal, by about 0.1 eV for each Cu atom in our test against measurement. So it makes Cu₂O unstable against CuO and Cu, though the real one is stable.", "r²SCAN puts Cu's and Ag's filled d levels too high, so such a compound's gap is typically 0.8 to 1.5 eV too narrow, and can close."], "caution": "Some of these results are doubtful; see the notes after them.", "values": {"sites": {"Bi": {"Vzz_1e21_V_per_m2": 26.0, "asymmetry": 0.57, "Vzz_axis": "at 89° to its shortest bond (to O)", "isotope": "209Bi", "quadrupole_coupling_size_MHz": 265, "highest_NQR_line_MHz": 43.0}, "Cu": {"Vzz_1e21_V_per_m2": -6.67, "asymmetry": 0.42, "isotope": "63Cu", "quadrupole_coupling_size_MHz": 35.5, "highest_NQR_line_MHz": 18.3}, "Mo1": {"Vzz_1e21_V_per_m2": 12.5, "asymmetry": 0.63, "isotope": "95Mo", "quadrupole_coupling_size_MHz": 6.67, "highest_NQR_line_MHz": 1.88}, "Mo2": {"Vzz_1e21_V_per_m2": 12.3, "asymmetry": 0.61, "isotope": "95Mo", "quadrupole_coupling_size_MHz": 6.56, "highest_NQR_line_MHz": 1.85}, "O1": {"Vzz_1e21_V_per_m2": 3.11, "asymmetry": 0.57, "isotope": "17O", "quadrupole_coupling_size_MHz": 1.93, "highest_NQR_line_MHz": 0.548}, "O2": {"Vzz_1e21_V_per_m2": -3.05, "asymmetry": 0.71, "isotope": "17O", "quadrupole_coupling_size_MHz": 1.89, "highest_NQR_line_MHz": 0.523}, "O3": {"Vzz_1e21_V_per_m2": -4.17, "asymmetry": 0.72, "isotope": "17O", "quadrupole_coupling_size_MHz": 2.58, "highest_NQR_line_MHz": 0.716}, "O4": {"Vzz_1e21_V_per_m2": 3.98, "asymmetry": 0.6, "isotope": "17O", "quadrupole_coupling_size_MHz": 2.47, "highest_NQR_line_MHz": 0.697}, "O5": {"Vzz_1e21_V_per_m2": 3.12, "asymmetry": 0.64, "isotope": "17O", "quadrupole_coupling_size_MHz": 1.93, "highest_NQR_line_MHz": 0.542}, "O6": {"Vzz_1e21_V_per_m2": 2.55, "asymmetry": 0.87, "isotope": "17O", "quadrupole_coupling_size_MHz": 1.58, "highest_NQR_line_MHz": 0.426}, "O7": {"Vzz_1e21_V_per_m2": 4.38, "asymmetry": 0.45, "isotope": "17O", "quadrupole_coupling_size_MHz": 2.71, "highest_NQR_line_MHz": 0.785}, "O8": {"Vzz_1e21_V_per_m2": -4.01, "asymmetry": 0.57, "isotope": "17O", "quadrupole_coupling_size_MHz": 2.48, "highest_NQR_line_MHz": 0.705}}}, "structure": {"cell": {"a": 4.985, "b": 6.056, "c": 6.143, "alpha": 110.06, "beta": 92.56, "gamma": 112.6}, "sites": [["Bi", "1a", 0, 0, 0], ["Cu", "1a", 0.4731, 0.9831, 0.4766], ["Mo", "1a", 0.2372, 0.4673, 0.6696], ["Mo", "1a", 0.7626, 0.5329, 0.3332], ["O", "1a", -0.0066, 0.2525, 0.7798], ["O", "1a", 0.0201, 0.753, 0.2311], ["O", "1a", 0.0374, 0.6939, 0.6668], ["O", "1a", 0.4496, 0.2918, 0.5222], ["O", "1a", 0.4982, 0.7246, 0.9261], ["O", "1a", 0.5091, 0.2792, 0.0737], ["O", "1a", 0.5495, 0.7091, 0.4764], ["O", "1a", 0.961, 0.3069, 0.3402]], "relaxed_in": "r²SCAN", "starting_structure": "a calculated one from the Alexandria database"}, "ground_state": {"method": "r²SCAN", "program": "dft", "energy_above_hull_meV_per_atom": 14, "magnetic_order": "none"}, "notes_on_the_results": {"notes": ["By Löwdin's projections, Bi's p orbital along the axis of Vzz holds 0.44 electrons, and the two across it 0.49 each on average. These counts move charge from anions to cations, so they compare only between sites with like neighbours, and to about 0.03 electron. In our tests an imbalance of under 0.2 electron followed the gradient poorly.", "Where the asymmetry is near 1, Vzz's sign and axis say little."]}, "run_times": {"this_property": ["r²SCAN single point with electric field gradients (12 atoms, 252 k-points, 800 eV cutoff): 33 s on 16 vCPUs (AMD EPYC).", "r²SCAN single point (12 atoms, 252 k-points): 23 s on 16 vCPUs (AMD EPYC).", "Together these used 15 vCPU-minutes."]}}